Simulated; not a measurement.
{"formula": "Rb2ZnH4", "space_group": "Pnma", "property": "Seebeck coefficient against doping and temperature", "of": {"carriers": "electrons"}, "method": {"name": "Boltzmann equation at a constant relaxation time, on HSE06's bands with spin–orbit coupling, as our own script fitted them to its levels and r²SCAN's", "program": "The DFT code and BoltzTraP2 26.3.1", "known_error": "In our only tests with gaps over 1 eV in r²SCAN, on three oxides and TiCoSb, whose gaps reach 2.2 eV, it fell short of all 14 measured coefficients, typically by a third. Our checks add no k-points between the lines that a note describes, so a value can occasionally be off by several times what they show, above all where many bands cross near an edge, as in a supercell."}, "notes": ["Each mass is that of one parabolic band with as many electrons and the same conductivity or Seebeck coefficient.", "The values without an axis are for grains of all orientations side by side.", "While one sign of carrier conducts, the coefficient depends on how the relaxation time changes with energy, and not on its length. The second set of values has scattering in proportion to the density of states, which in doped crystals missed measurements by more, nearly always falling short, and sometimes had the wrong sign.", "The highest power factor is sought among the dopings of 10¹⁷ to 10²¹ per cm³ that give the coefficient the carriers' own sign, and leave the Fermi level within 0.5 eV of the gap.", "Doping only moves the Fermi level in the static crystal's bands, which is crude at 10²¹ per cm³. Phonon drag and polarons are left out, and whether the crystal can be so doped or so heated isn't calculated.", "The remaining notes are on the crystal's structure and ground state.", "The gap in r²SCAN is typically 20 to 30% too narrow, by our tests."], "structure": {"cell": {"a": 8.142, "b": 5.997, "c": 10.55}, "sites": [["Rb", "4c", 0.0172, 0.25, 0.185], ["Rb", "4c", 0.3407, 0.25, 0.9045], ["Zn", "4c", 0.2578, 0.25, 0.5825], ["H", "4c", 0.1949, 0.25, 0.4337], ["H", "4c", 0.459, 0.25, 0.5937], ["H", "8d", 0.1835, 0.0261, 0.652]], "relaxed_in": "r²SCAN", "starting_structure": "a calculated one from the Materials Project"}, "values": {"net_doping_per_cm3": [1e+18, 1e+19, 1e+20, 1e+21], "seebeck_coefficient_microvolt_per_K": {"300 K": [-573, -377, -193, -48], "600 K": [-659, -461, -266, -88], "900 K": [-703, -505, -308, -122]}, "seebeck_coefficient_with_scattering_by_density_of_states_microvolt_per_K": {"300 K": [-491, -298, -141, -33], "600 K": [-610, -413, -225, -66], "900 K": [-663, -465, -270, -91]}, "seebeck_coefficient_by_axis_microvolt_per_K": {"a": {"300 K": [-577, -380, -195, -43], "600 K": [-659, -461, -265, -87], "900 K": [-704, -505, -308, -125]}, "b": {"300 K": [-573, -377, -193, -50], "600 K": [-659, -461, -266, -85], "900 K": [-699, -501, -304, -113]}, "c": {"300 K": [-565, -369, -186, -53], "600 K": [-660, -462, -268, -101], "900 K": [-712, -514, -318, -139]}}, "conductivity_over_relaxation_time_1e18_per_ohm_m_s": {"300 K": [0.043, 0.43, 4.2, 37], "600 K": [0.04, 0.4, 4.0, 36], "900 K": [0.037, 0.37, 3.7, 34]}, "conductivity_over_relaxation_time_by_axis_1e18_per_ohm_m_s": {"a": {"300 K": [0.054, 0.54, 5.3, 47], "600 K": [0.051, 0.51, 5.0, 44], "900 K": [0.047, 0.47, 4.7, 42]}, "b": {"300 K": [0.055, 0.55, 5.4, 49], "600 K": [0.051, 0.51, 5.1, 46], "900 K": [0.048, 0.47, 4.7, 42]}, "c": {"300 K": [0.02, 0.2, 1.9, 17], "600 K": [0.018, 0.18, 1.8, 17], "900 K": [0.017, 0.17, 1.7, 16]}}, "fermi_level_above_the_conduction_band_bottom_eV": {"300 K": [-0.1, -0.04, 0.03, 0.19], "600 K": [-0.26, -0.14, -0.02, 0.18], "900 K": [-0.45, -0.27, -0.08, 0.17]}, "conductivity_mass_in_electron_masses": {"300 K": [0.66, 0.66, 0.67, 0.76], "600 K": [0.7, 0.7, 0.71, 0.79], "900 K": [0.75, 0.75, 0.76, 0.84]}, "seebeck_mass_in_electron_masses": {"300 K": [1.9, 1.9, 1.9, 1.6], "600 K": [1.8, 1.8, 1.8, 1.6], "900 K": [1.7, 1.7, 1.7, 1.5]}, "highest_power_factor_over_relaxation_time_1e10_W_per_m_K2_s": {"300 K": 17, "600 K": 36, "900 K": 54}, "doping_at_that_power_factor_per_cm3": {"300 K": 2e+20, "600 K": 4e+20, "900 K": 6e+20}, "seebeck_coefficient_at_that_power_factor_microvolt_per_K": {"300 K": -145, "600 K": -163, "900 K": -165}, "gap_of_these_bands_eV": 5.18}, "ground_state": {"method": "r²SCAN", "program": "dft", "energy_above_hull_meV_per_atom": 0, "magnetic_order": "none"}, "notes_on_the_results": {"notes": ["The bands are r²SCAN's, corrected by a fit to HSE06's own levels at 36 k-points. Near the edges the fit misses a point that is left out of it by about 2 meV, on average.", "The bands have a gap of 5.18 eV, against a gap of 4.58 eV in r²SCAN with spin–orbit coupling.", "Within 0.3 eV of their bottom, the conduction bands have minima at a point near k = (0, 0.37, 0) (2 valleys), at a point near k = (0.23, 0, 0) (2 valleys, 0.03 eV higher) and at the zone-boundary point k = (0, 0.5, 0.5) (one valley, shared by 2 bands, 0.04 eV higher). Here k is in the reciprocal axes of the conventional cell. Valleys with a barrier of under 15 meV between them count as one. Where two bands cross, the interpolation can make the crossing look like a valley.", "The sums count the calculated bands' states within 1.2 eV of the band edges, with BoltzTraP2's limit on the Fermi function's argument (fd._FD_XMAX) set to 60. For the second set, our script finds the mean squared velocity at each energy in bins of 0.005 meV, on up to eight randomly shifted k-meshes.", "BoltzTraP2 interpolated the bands from 1,032 k-points that symmetry leaves distinct, and misses further points near the edges by about 2 meV. The crystal's lattice planes lie up to 10.5 Å apart, so each k-point near a band edge was put on a line of 16 across the zone, at right angles to those planes. As a check, the sums were repeated with lines of half as many, and with a Fourier series that is smoother from one line to the next, each time with other random shifts. That changes the given tables of Seebeck coefficients and conductivities by 3% or less, with a coefficient's size taken as at least 86 μV/K and at most 500."]}, "run_times": {"this_property": ["r²SCAN+SOC single point with band energies, 10 runs (28 atoms, 24 k-points): from 22 s (bands at 6 k-points) to 85 s (bands at 73 k-points) on 16 vCPUs (Intel Xeon), summing to 8.6 min.", "Gaussian-process model of a hybrid's correction to the bands, 3 runs: 1 to 2 s each on 4 vCPUs (AMD EPYC), summing to 5 s.", "HSE06+SOC single point with band energies, 3 runs (28 atoms, 12 k-points, light settings): from 2.1 min (bands at 9 k-points) to 3.6 min (bands at 12 k-points) on 32 vCPUs (Intel Xeon), summing to 8.0 min.", "r²SCAN+SOC single point with band energies, 8 runs (28 atoms, 24 k-points): from 70 s (bands at 93 k-points) to 3.9 min (bands at 94 k-points) on 16 vCPUs (Intel Xeon), summing to 19 min.", "BoltzTraP2, band interpolation and Boltzmann transport, 3 runs (28 atoms, 20 bands): from 41 s to 52 s (both of those: 1,032 irreducible k-points) on 4 vCPUs (AMD EPYC), summing to 2.3 min.", "BoltzTraP2, band interpolation and search for valleys (28 atoms, 20 bands, 291 irreducible k-points): 11 s on 4 vCPUs (AMD EPYC).", "Together these used 12 vCPU-hours."]}}